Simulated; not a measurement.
{"material": "amorphous BGaO₃ on monolayer MoS₂", "family": "amorphous insulators on monolayer channels", "design": {"channel": "MoS2", "host": "Ga", "guest": "B", "share": 0.5, "nitrogen": 0}, "what": "one periodic stack of amorphous BGaO₃ and monolayer MoS₂, with two interfaces", "formula": "Ga28Mo12B28H8O88S24", "method": "A stack is periodic, with one perfect trigonal prismatic sheet of 12 formula units between the two faces of a film of the insulator. The film was melted and quenched alone by the learned potential PET-MAD, with every mass set to 25 u, and four hydrogens on each face, which extra anions balance (two H₂O in an oxide). Restraints kept it within 21 Å, the anions apart, and each hydrogen on an anion near its face. That potential, with D3's dispersion, laid the sheet on the film and set the stack's height. Then r²SCAN+rVV10 relaxed its atoms for up to about eight steps at Γ, and r²SCAN at one other k-point lined up the sheet and the film's middle by the potentials at their atoms. The insulator's edges are medians over 6 cells of the glass alone, which PET-MAD quenched and r²SCAN relaxed. They are from PBE0 with 1/ε∞ of exact exchange, in one snapshot of PET-MAD's zero-point and 300 K vibrations. The sheet is cut from the 2H crystal, as r²SCAN+rVV10 relaxes that. Its edges are the free sheet's in HSE06, each moved as spin–orbit coupling moves r²SCAN's. The code is our DFT code, but for the crystal, the spin–orbit shifts and the glass's ε∞, which are VASP's.", "check_against_measurements": {"summary": "This method failed its check, against 20 barriers for holes by photoemission on MoS₂ and WS₂ of one or more layers. A change of insulator was 1.31 eV off (root mean square), where 0.5 was allowed and predicting no change gives 1.28. The values were 1.0 eV off, and the worst, one each of TiO₂ and ZnO, 2.5 eV. Three changes of channel on silica were 0.95 eV off, against 0.57. Six conduction edges by internal photoemission were from 0.4 eV too low to 1.4 eV too high. These figures are from before hydrogen was tethered to the anions in the melt. The channel's gap, which the barrier for electrons subtracts, is unchecked, as are the density, the permittivity and the bonds.", "properties": {}}, "caveats": ["The barriers rest on the dipoles of the film's faces, which the potential and the assumed amount of hydrogen set, and the standard errors leave that out. The potential feels no long-range field, and nothing keeps a film unpolarised. So a stack's barriers are for the film's middle, between faces whose own can differ by 2 eV. An insulator that is grown on a sheet may meet it quite differently, and its screening of the sheet's gap isn't included.", "A stack has a gap if r²SCAN gives it over 0.3 eV at its one k-point. The others are averaged in, and the mean is unsound if they are the majority.", "By our own rule, a cell is partly crystallised if its cations' strongest Bragg peak is over half a perfect crystal's. Glassy ones have 0.15 to 0.4 of it, and some lie between.", "The hybrid's gaps of these glasses can miss those of real films by about 2 eV either way. Silica's is 9.9 eV against a measured 8.9 (Afanas'ev and Stesmans, 2000).", "The quick quench leaves defects in some films, such as molecules of water, or silicon with under four anions."], "this_stack": {"electron_barrier_ev": 1.558, "hole_barrier_ev": 3.294, "r2scan_gap_at_one_k_point_ev": 2.135}, "mean_of_all_stacks": {"electron_barrier_ev": 1.226, "hole_barrier_ev": 3.627, "percent_with_a_gap": 100.0}, "partly_crystallised": false, "strongest_bragg_peak_of_the_cations": 0.21, "closest_pair_across_without_hydrogen": {"atoms": "S–O", "angstrom": 2.95}, "hydrogens_on_no_anion": 0, "oxygens_with_two_or_more_hydrogens": 1, "quench_ps": 14.7, "structure_from_learned_potential": {"lattice_angstrom": [[11.0, 0.0, 0.0], [-5.5, 9.526, 0.0], [0.0, 0.0, 27.295]], "sites_fractional": [["Mo", 0.1591, 0.6726, 0.0524], ["S", 0.826, 0.3389, 0.9951], ["S", 0.8254, 0.3401, 0.1084], ["Mo", 0.3253, 0.0048, 0.0521], ["S", 0.9935, 0.6727, 0.9951], ["S", 0.9922, 0.6727, 0.1089], ["Mo", 0.1592, 0.1714, 0.0523], ["S", 0.8257, 0.8386, 0.9952], ["S", 0.8268, 0.8395, 0.1091], ["Mo", 0.3251, 0.5048, 0.0534], ["S", 0.9931, 0.1721, 0.9953], ["S", 0.9928, 0.1717, 0.109], ["Mo", 0.4911, 0.8385, 0.0526], ["S", 0.16, 0.5057, 0.9958], ["S", 0.1577, 0.5055, 0.1098], ["Mo", 0.4922, 0.3381, 0.0524], ["S", 0.1598, 0.0059, 0.9951], ["S", 0.159, 0.0049, 0.109], ["Mo", 0.6589, 0.6719, 0.0525], ["S", 0.3252, 0.3395, 0.996], ["S", 0.3255, 0.3374, 0.1098], ["Mo", 0.8258, 0.0054, 0.0521], ["S", 0.49, 0.6715, 0.9967], ["S", 0.493, 0.673, 0.1099], ["Mo", 0.6583, 0.1714, 0.052], ["S", 0.3255, 0.8384, 0.9954], ["S", 0.3251, 0.8392, 0.1094], ["Mo", 0.8263, 0.5065, 0.0518], ["S", 0.4917, 0.1716, 0.9952], ["S", 0.4923, 0.1713, 0.1092], ["Mo", 0.9933, 0.8389, 0.0519], ["S", 0.6589, 0.5053, 0.9955], ["S", 0.6599, 0.5055, 0.1091], ["Mo", 0.9925, 0.3383, 0.0523], ["S", 0.658, 0.0041, 0.9953], ["S", 0.6586, 0.0052, 0.1089], ["Ga", 0.4461, 0.8839, 0.5587], ["Ga", 0.9034, 0.4372, 0.3913], ["Ga", 0.4059, 0.6875, 0.7511], ["B", 0.0177, 0.5051, 0.4847], ["O", 0.9415, 0.967, 0.5684], ["O", 0.3116, 0.2576, 0.4898], ["O", 0.5179, 0.8923, 0.7471], ["O", 0.1501, 0.5008, 0.6083], ["B", 0.3326, 0.9227, 0.4098], ["Ga", 0.7987, 0.2174, 0.6289], ["B", 0.8503, 0.9906, 0.8468], ["Ga", 0.5563, 0.6931, 0.8433], ["O", 0.4737, 0.1525, 0.7985], ["O", 0.3696, 0.922, 0.618], ["Ga", 0.0423, 0.057, 0.4126], ["O", 0.9998, 0.7933, 0.542], ["O", 0.4812, 0.7281, 0.4911], ["O", 0.0439, 0.6381, 0.6296], ["O", 0.8192, 0.1823, 0.6942], ["O", 0.365, 0.9447, 0.2749], ["O", 0.4026, 0.6708, 0.816], ["O", 0.1533, 0.5484, 0.2686], ["Ga", 0.6783, 0.3982, 0.5704], ["B", 0.5036, 0.4831, 0.6087], ["Ga", 0.9125, 0.2916, 0.7478], ["B", 0.3495, 0.8804, 0.3184], ["Ga", 0.4257, 0.43, 0.5104], ["B", 0.0318, 0.5138, 0.6168], ["B", 0.7901, 0.4491, 0.7887], ["O", 0.4513, 0.3265, 0.8987], ["O", 0.4257, 0.5393, 0.7196], ["O", 0.0059, 0.1229, 0.3557], ["O", 0.1442, 0.3645, 0.6909], ["O", 0.8553, 0.1042, 0.8687], ["O", 0.082, 0.0626, 0.6704], ["Ga", 0.1923, 0.2202, 0.3336], ["Ga", 0.5873, 0.4008, 0.3627], ["B", 0.3774, 0.4905, 0.3662], ["Ga", 0.5566, 0.2466, 0.7426], ["O", 0.9645, 0.8193, 0.7459], ["O", 0.3894, 0.4923, 0.6158], ["O", 0.3257, 0.9886, 0.8585], ["O", 0.1234, 0.9398, 0.6068], ["O", 0.0848, 0.213, 0.566], ["O", 0.5692, 0.8341, 0.5819], ["B", 0.8471, 0.9145, 0.4597], ["O", 0.7635, 0.4257, 0.3461], ["O", 0.064, 0.5358, 0.3478], ["B", 0.9571, 0.1009, 0.5769], ["O", 0.6223, 0.2869, 0.5061], ["O", 0.512, 0.2529, 0.3165], ["O", 0.8428, 0.1052, 0.593], ["O", 0.719, 0.8343, 0.4778], ["O", 0.927, 0.877, 0.4325], ["O", 0.8508, 0.7511, 0.649], ["O", 0.0579, 0.2039, 0.7574], ["B", 0.3479, 0.0588, 0.8154], ["O", 0.6958, 0.119, 0.4883], ["B", 0.5954, 0.7095, 0.4847], ["O", 0.505, 0.4002, 0.5698], ["O", 0.2996, 0.5025, 0.5199], ["O", 0.6671, 0.6449, 0.7965], ["O", 0.5865, 0.6355, 0.9011], ["O", 0.7983, 0.4296, 0.4479], ["O", 0.3697, 0.0245, 0.4434], ["O", 0.2282, 0.1513, 0.3948], ["Ga", 0.2236, 0.6273, 0.3918], ["B", 0.3893, 0.334, 0.8564], ["B", 0.0581, 0.4665, 0.3044], ["O", 0.3125, 0.1611, 0.634], ["O", 0.3305, 0.6965, 0.6896], ["O", 0.0537, 0.4562, 0.7693], ["O", 0.4945, 0.0586, 0.5382], ["B", 0.9354, 0.6492, 0.5369], ["O", 0.5359, 0.398, 0.7275], ["B", 0.0464, 0.5716, 0.7815], ["O", 0.9642, 0.9845, 0.8281], ["Ga", 0.871, 0.2076, 0.4634], ["O", 0.2531, 0.2421, 0.8486], ["O", 0.8249, 0.171, 0.198], ["O", 0.3437, 0.9584, 0.3582], ["Ga", 0.1294, 0.39, 0.5538], ["O", 0.8024, 0.5693, 0.5514], ["Ga", 0.8732, 0.1661, 0.3337], ["B", 0.0123, 0.8971, 0.5715], ["O", 0.7985, 0.2824, 0.854], ["O", 0.3292, 0.7482, 0.3257], ["Ga", 0.2897, 0.5237, 0.6626], ["O", 0.3001, 0.7164, 0.5386], ["O", 0.6459, 0.7659, 0.6517], ["O", 0.2076, 0.1148, 0.2868], ["O", 0.014, 0.5967, 0.5165], ["O", 0.4689, 0.4453, 0.8237], ["O", 0.7273, 0.8721, 0.8355], ["O", 0.7908, 0.1383, 0.7883], ["O", 0.2904, 0.2946, 0.7359], ["B", 0.3589, 0.6497, 0.5162], ["O", 0.9969, 0.3727, 0.5031], ["Ga", 0.3516, 0.0914, 0.2995], ["Ga", 0.6999, 0.0042, 0.7237], ["O", 0.887, 0.2615, 0.3992], ["O", 0.3415, 0.5598, 0.399], ["B", 0.4215, 0.413, 0.7286], ["B", 0.7103, 0.6888, 0.6435], ["B", 0.6107, 0.8542, 0.6285], ["B", 0.6075, 0.5048, 0.8097], ["Ga", 0.4229, 0.9057, 0.6912], ["B", 0.6038, 0.1456, 0.5102], ["O", 0.8028, 0.9157, 0.7319], ["O", 0.555, 0.3167, 0.4261], ["Ga", 0.14, 0.8442, 0.7563], ["Ga", 0.6868, 0.2635, 0.3047], ["O", 0.2203, 0.0188, 0.7886], ["O", 0.6321, 0.5481, 0.6323], ["O", 0.9198, 0.5605, 0.7965], ["O", 0.5103, 0.5073, 0.3692], ["Ga", 0.8271, 0.8215, 0.7854], ["Ga", 0.3616, 0.1815, 0.4429], ["O", 0.7586, 0.3504, 0.7526], ["B", 0.6644, 0.3506, 0.4586], ["O", 0.2333, 0.8849, 0.6971], ["Ga", 0.4565, 0.1256, 0.6296], ["O", 0.1612, 0.7023, 0.7792], ["O", 0.504, 0.1112, 0.6943], ["Ga", 0.9274, 0.9006, 0.6898], ["O", 0.609, 0.9573, 0.6578], ["Ga", 0.179, 0.8131, 0.6345], ["O", 0.64, 0.2451, 0.6097], ["O", 0.9021, 0.4014, 0.6099], ["B", 0.1767, 0.0654, 0.6384], ["O", 0.8775, 0.0498, 0.2725], ["O", 0.0602, 0.5358, 0.4371], ["B", 0.1648, 0.2905, 0.7256], ["B", 0.7734, 0.2377, 0.2166], ["O", 0.6913, 0.1112, 0.3235], ["O", 0.282, 0.4061, 0.3309], ["O", 0.2887, 0.7915, 0.4229], ["B", 0.8099, 0.1723, 0.8372], ["Ga", 0.1364, 0.1332, 0.8019], ["O", 0.961, 0.3323, 0.2967], ["O", 0.5843, 0.5819, 0.4877], ["O", 0.921, 0.0681, 0.4627], ["O", 0.6793, 0.4373, 0.8157], ["O", 0.7159, 0.3012, 0.2376], ["H", 0.9656, 0.0513, 0.2684], ["H", 0.2911, 0.6873, 0.2967], ["H", 0.8597, 0.0876, 0.242], ["H", 0.1524, 0.4926, 0.2413], ["H", 0.5378, 0.4129, 0.9047], ["H", 0.4128, 0.0174, 0.8753], ["H", 0.6604, 0.7127, 0.9189], ["H", 0.8208, 0.3023, 0.8882]]}, "structure_after_r2scan": {"lattice_angstrom": [[11.0, 0.0, 0.0], [-5.5, 9.526, 0.0], [0.0, 0.0, 27.295]], "sites_fractional": [["Mo", 0.1223, 0.655, 0.0537], ["S", 0.7893, 0.3218, 0.9963], ["S", 0.789, 0.3218, 0.1104], ["Mo", 0.2891, 0.9882, 0.0534], ["S", 0.956, 0.655, 0.9963], ["S", 0.9559, 0.6555, 0.1109], ["Mo", 0.1228, 0.155, 0.0532], ["S", 0.789, 0.822, 0.9965], ["S", 0.7894, 0.8225, 0.1107], ["Mo", 0.2887, 0.488, 0.0541], ["S", 0.9562, 0.1554, 0.9961], ["S", 0.9571, 0.1548, 0.1103], ["Mo", 0.4553, 0.8216, 0.0536], ["S", 0.1227, 0.4883, 0.9966], ["S", 0.1218, 0.488, 0.1111], ["Mo", 0.4556, 0.3216, 0.0536], ["S", 0.1228, 0.9882, 0.996], ["S", 0.1226, 0.9884, 0.1106], ["Mo", 0.6219, 0.6551, 0.0538], ["S", 0.2892, 0.3223, 0.9965], ["S", 0.2888, 0.3208, 0.1109], ["Mo", 0.7892, 0.989, 0.0534], ["S", 0.4543, 0.6544, 0.997], ["S", 0.4556, 0.6553, 0.1111], ["Mo", 0.622, 0.1546, 0.0534], ["S", 0.2888, 0.8213, 0.9963], ["S", 0.289, 0.8219, 0.1109], ["Mo", 0.7894, 0.4889, 0.0537], ["S", 0.4556, 0.155, 0.9963], ["S", 0.4556, 0.1547, 0.1108], ["Mo", 0.9561, 0.8218, 0.0535], ["S", 0.6228, 0.4887, 0.997], ["S", 0.6223, 0.4883, 0.111], ["Mo", 0.956, 0.3213, 0.0536], ["S", 0.6218, 0.9881, 0.9961], ["S", 0.622, 0.9879, 0.1105], ["Ga", 0.4526, 0.8862, 0.5583], ["Ga", 0.9126, 0.4385, 0.3906], ["Ga", 0.4157, 0.6943, 0.7504], ["B", 0.0271, 0.5076, 0.4838], ["O", 0.9532, 0.971, 0.5676], ["O", 0.3247, 0.2614, 0.49], ["O", 0.5276, 0.8986, 0.7466], ["O", 0.1621, 0.5069, 0.6072], ["B", 0.3414, 0.9236, 0.4095], ["Ga", 0.8083, 0.221, 0.6283], ["B", 0.859, 0.998, 0.8458], ["Ga", 0.5658, 0.7012, 0.8432], ["O", 0.4842, 0.1591, 0.7977], ["O", 0.3784, 0.9258, 0.6179], ["Ga", 0.0517, 0.0594, 0.4123], ["O", 0.0114, 0.7963, 0.5426], ["O", 0.4912, 0.7317, 0.4909], ["O", 0.0532, 0.6413, 0.629], ["O", 0.8285, 0.1896, 0.6938], ["O", 0.375, 0.9473, 0.2749], ["O", 0.4121, 0.6777, 0.8152], ["O", 0.162, 0.5469, 0.2675], ["Ga", 0.6893, 0.4021, 0.5697], ["B", 0.5168, 0.4905, 0.6086], ["Ga", 0.9218, 0.299, 0.747], ["B", 0.3582, 0.8816, 0.318], ["Ga", 0.436, 0.4342, 0.5107], ["B", 0.0427, 0.5179, 0.6158], ["B", 0.7986, 0.4556, 0.7884], ["O", 0.4521, 0.3429, 0.9002], ["O", 0.4335, 0.5448, 0.7194], ["O", 0.0153, 0.1256, 0.3557], ["O", 0.1537, 0.3706, 0.6891], ["O", 0.8637, 0.1114, 0.8679], ["O", 0.093, 0.0703, 0.6699], ["Ga", 0.2013, 0.2221, 0.3333], ["Ga", 0.5972, 0.4044, 0.3627], ["B", 0.3864, 0.4921, 0.3666], ["Ga", 0.5661, 0.2531, 0.7418], ["O", 0.9754, 0.8275, 0.7457], ["O", 0.4025, 0.5, 0.6154], ["O", 0.3343, 0.0054, 0.8598], ["O", 0.1326, 0.9433, 0.6075], ["O", 0.0936, 0.2172, 0.5655], ["O", 0.5761, 0.8381, 0.5818], ["B", 0.8571, 0.9175, 0.4598], ["O", 0.7725, 0.4276, 0.346], ["O", 0.0724, 0.5334, 0.3467], ["B", 0.9669, 0.104, 0.5769], ["O", 0.6322, 0.2903, 0.5061], ["O", 0.5193, 0.2548, 0.3175], ["O", 0.8523, 0.1057, 0.5943], ["O", 0.7292, 0.8381, 0.4782], ["O", 0.9367, 0.8794, 0.4326], ["O", 0.8654, 0.7578, 0.6492], ["O", 0.0663, 0.2113, 0.7558], ["B", 0.3577, 0.0693, 0.8154], ["O", 0.7065, 0.1225, 0.4895], ["B", 0.6056, 0.7131, 0.4846], ["O", 0.5173, 0.4061, 0.5699], ["O", 0.3086, 0.5052, 0.5191], ["O", 0.6758, 0.6521, 0.7958], ["O", 0.5963, 0.6424, 0.9006], ["O", 0.8083, 0.4304, 0.4477], ["O", 0.3783, 0.0258, 0.4431], ["O", 0.2381, 0.1546, 0.3949], ["Ga", 0.2314, 0.6278, 0.3907], ["B", 0.3942, 0.3453, 0.8564], ["B", 0.0668, 0.4641, 0.3031], ["O", 0.3231, 0.166, 0.6328], ["O", 0.3402, 0.7028, 0.6888], ["O", 0.0635, 0.4643, 0.7675], ["O", 0.5023, 0.0617, 0.5381], ["B", 0.9461, 0.6525, 0.5364], ["O", 0.5449, 0.4046, 0.7273], ["B", 0.0555, 0.5787, 0.7809], ["O", 0.9731, 0.9927, 0.8267], ["Ga", 0.8799, 0.2103, 0.4631], ["O", 0.2595, 0.2508, 0.847], ["O", 0.8046, 0.1436, 0.2008], ["O", 0.352, 0.9594, 0.3581], ["Ga", 0.1382, 0.3939, 0.5532], ["O", 0.8125, 0.5732, 0.5507], ["Ga", 0.8794, 0.1649, 0.3336], ["B", 0.0231, 0.9004, 0.5717], ["O", 0.8116, 0.2928, 0.8525], ["O", 0.3373, 0.7489, 0.3251], ["Ga", 0.3007, 0.5303, 0.6617], ["O", 0.3082, 0.7188, 0.5376], ["O", 0.6628, 0.776, 0.6503], ["O", 0.2157, 0.1155, 0.2868], ["O", 0.0236, 0.6001, 0.5153], ["O", 0.4772, 0.4533, 0.8229], ["O", 0.7362, 0.8797, 0.8344], ["O", 0.8007, 0.1453, 0.7875], ["O", 0.2985, 0.299, 0.7342], ["B", 0.3679, 0.6525, 0.5154], ["O", 0.0062, 0.3757, 0.5026], ["Ga", 0.3601, 0.0933, 0.2998], ["Ga", 0.7101, 0.0114, 0.7235], ["O", 0.8939, 0.2619, 0.3989], ["O", 0.3488, 0.5604, 0.3993], ["B", 0.4297, 0.4184, 0.728], ["B", 0.7251, 0.6966, 0.643], ["B", 0.6217, 0.8607, 0.6279], ["B", 0.6158, 0.5119, 0.8092], ["Ga", 0.4331, 0.9121, 0.6906], ["B", 0.6133, 0.1488, 0.5107], ["O", 0.8123, 0.9225, 0.7313], ["O", 0.565, 0.319, 0.4259], ["Ga", 0.1504, 0.852, 0.7564], ["Ga", 0.6936, 0.2649, 0.305], ["O", 0.2309, 0.0275, 0.7879], ["O", 0.6456, 0.5558, 0.632], ["O", 0.9291, 0.5665, 0.7966], ["O", 0.5199, 0.5102, 0.3697], ["Ga", 0.836, 0.8278, 0.7848], ["Ga", 0.3721, 0.184, 0.4426], ["O", 0.7677, 0.3573, 0.7522], ["B", 0.6742, 0.3527, 0.4584], ["O", 0.2428, 0.8901, 0.6972], ["Ga", 0.4665, 0.1299, 0.6284], ["O", 0.1708, 0.7097, 0.7792], ["O", 0.5139, 0.1174, 0.6934], ["Ga", 0.9385, 0.9087, 0.6897], ["O", 0.6191, 0.9628, 0.6576], ["Ga", 0.1874, 0.8165, 0.6351], ["O", 0.6507, 0.2494, 0.6091], ["O", 0.9141, 0.404, 0.6081], ["B", 0.1873, 0.0709, 0.6381], ["O", 0.8709, 0.0381, 0.2751], ["O", 0.0693, 0.5375, 0.4362], ["B", 0.173, 0.2956, 0.7237], ["B", 0.7628, 0.2207, 0.2176], ["O", 0.6972, 0.113, 0.3247], ["O", 0.2919, 0.4079, 0.3309], ["O", 0.2966, 0.7918, 0.4222], ["B", 0.8206, 0.1806, 0.8364], ["Ga", 0.1448, 0.1401, 0.8004], ["O", 0.9701, 0.3294, 0.2958], ["O", 0.5941, 0.5852, 0.4874], ["O", 0.9308, 0.0714, 0.4624], ["O", 0.6875, 0.4442, 0.8151], ["O", 0.7171, 0.296, 0.2378], ["H", 0.9556, 0.0344, 0.2693], ["H", 0.3026, 0.6893, 0.2956], ["H", 0.8457, 0.0686, 0.2442], ["H", 0.1602, 0.4936, 0.2393], ["H", 0.5352, 0.4325, 0.9068], ["H", 0.4198, 0.0382, 0.8781], ["H", 0.6685, 0.7171, 0.9198], ["H", 0.8346, 0.3152, 0.8866]]}, "definitions": "The barrier for holes is the channel's valence edge less the insulator's, and that for electrons is the insulator's conduction edge less the channel's. By our own rule, the glass's valence edge passes over one filled level for every 20 anions, which in oxides usually puts it 0.2 to 0.7 eV under the highest, and with nitrogen can put it further. Its conduction edge passes over up to as many empty levels that are spread over fewer than ten atoms.", "run_times": ["r²SCAN and HSE06 on the channel in our DFT code, 2 runs (3 to 12 atoms): 8 to 30 s each on 16 vCPUs (AMD EPYC, Intel Xeon).", "melt, quench and vibrations of the glass with PET-MAD, 6 runs (125 atoms): 2,624 to 2,868 s each on 4 vCPUs (AMD EPYC).", "r²SCAN relaxation of the glass in our DFT code, 6 runs (125 atoms): 252 to 735 s each on 16 vCPUs (AMD EPYC).", "levels of the glass in our DFT code, once with HSE06 and twice with dielectric-dependent PBE0, 6 runs (125 atoms): 274 to 539 s each on 16 vCPUs (AMD EPYC, Intel Xeon).", "melt and quench of the film with PET-MAD, 16 runs (152 atoms): 1,190 to 2,886 s each on 4 vCPUs (AMD EPYC, Intel Xeon).", "relaxation of the sheet on the film with PET-MAD and D3, 16 runs (188 atoms): 301 to 707 s each on 4 vCPUs (AMD EPYC, Intel Xeon).", "r²SCAN+rVV10 relaxation of the stack in our DFT code, 16 runs (188 atoms): 65 to 284 s each on 16 vCPUs (AMD EPYC, Intel Xeon)."]}